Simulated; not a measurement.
{"film": "amorphous In–Ga–Zn oxide (In:Ga:Zn = 4:1:1)", "defect": "one added H", "method": "Plane-wave PAW DFT in VASP 6.6.1, with the potentials In_d, Ga_d_GW, Zn, O and H, at 450 eV, in a periodic amorphous cell of about 72 metal atoms, made self-consistent at the one k-point (¼, ¼, ¼). Each run begins with a rough one in PBEsol, which in a charged cell gives a BRMIX warning, as it starts from neutral atoms. Every run is a single point at a structure that r²SCAN relaxed in our DFT code, in a cell that a learned potential had quenched. A defect's structure is a minimum from a search about one site. It needn't be the lowest there, nor its charge the stable one. The cell has one defect for about 100 O, and a uniform background cancels any charge. Its O are matched to the perfect film's by the least movement, which also names any vacant site, and a distance from the defect is from the nearest of that site and its H. r²SCAN and LAK are meta-GGAs, and HSE06 is a screened hybrid. A shift is a core electron's binding energy, as XPS sees it, less its element's mean in the perfect cell. An initial-state shift has no hole, and is that of the depth of r²SCAN's 1s level, for the metals too. A shift with the hole comes from the cost in total energy of taking an electron from one atom's O 1s, In 3d, Ga 2p or Zn 2p shell and out of the cell, while the valence electrons relax, without spin, and the atoms and the other core electrons are held. That cost less the 1s level's depth is set against its mean over eight O, or two atoms of that metal, drawn at random from the perfect cell, and the difference is added to the initial-state shift. A defect's cell is aligned with the perfect one on the levels of the half of the atoms that lie furthest from the defect. The atoms described are any hydroxyl's O, the nearest metal to any H on metal and, where electrons are trapped, the nearby metal or pair of metals whose spheres gain most s electrons in r²SCAN. Beside an H, those must also match the metals that hold the electrons in our DFT code. If that leaves no O or no metal, the most changed one is added, which is that within 4 Å whose 1s level the defect moves most, up or down. In, Ga and Zn count as bonded to O within 2.65, 2.35 and 2.5 Å, and to H within 2.45, 2.2 and 2.25, and H to O within 1.3.", "film's_making": "The film is modelled by 7 cubic, periodic and stoichiometric cells of 174 atoms, with no surface and no hydrogen of their own. A learned potential cooled each from a melt, at 10 K/ps from 1,900 to 700 K, at no pressure. 1 more of this film's cells was dropped for beginning to crystallise. r²SCAN relaxed the cells to zero pressure, though a cube keeps a shear stress of about 1 GPa, and aged them: it put a vacancy (neutral, and +2) or a proton at each O, or a hydride beside each metal atom, relaxed, undid that and relaxed again, and kept any form that was over 0.04 eV lower with no O–O or metal–metal bond. A wider search can still find lower ones. A sputtered or ALD film isn't made so, and its structure may differ.", "known_errors": "An initial-state shift can have the wrong sign beside a defect: in our first 450 or so defects, r²SCAN's hole added 0.4 to 1.0 eV at a hydroxyl, and took 0.3 to 1.0 eV from a metal with trapped electrons, 0.2 ± 0.1 from a hydride's metal and 0.1 ± 0.2 from an O beside a vacancy. Beside a charged defect that was alone, with no free carriers, the shifts would be roughly 0.2 eV higher for each positive charge and lower for each negative one, which can be 100% of them, and that isn't added. The few drawn atoms leave the zero of the shifts with a hole unsure by about 0.04 eV, or 8% of a shift of 0.5 eV. In five defects' cells, a cutoff of 600 eV or four k-points moved r²SCAN's shifts by at most 0.01 eV, or 2% of their mean size. Between gases, such shifts were within about 5% of those of PySCF with all electrons, though each metal had only two or three gases. No larger cell was tried, and no second code has repeated a film.", "lab_check": "Against hydroxyls' measured O 1s shifts in eight crystalline hydroxides and oxyhydroxides, r²SCAN's were 14% (0.16 eV) off on average, mostly too small, which passes our bar of 25%. LAK's and HSE06's were 12% off. In amorphous InGaZnO₄, ZnGa₂O₄ and ZnAl₂O₄, seven separations of O 1s from a metal's line, less the same in that metal's own oxide, were 92% (0.23 eV) off in r²SCAN, which misses that bar, though the sources themselves scatter by 0.1 to 0.3 eV. The shifts of metal–metal bonds in GaSe and InSe had the right sign and were 33% too small, but are too few for a test. No shift at a vacancy or a hydride was checked.", "series": "XPS shifts: added H atoms in amorphous In–Ga–Zn oxide (In:Ga:Zn = 4:1:1)", "cell": {"name": "cell 4, site 133", "atoms_with_no_defect": "In48 Ga12 Zn12 O102", "side_Å": 13.05, "film's_density_g/cm³": 6.37}, "charge": "−1", "hydrogen_is": "a hydroxyl", "atoms_within_4_Å_of_the_defect_or_described_below,_by_their_numbers_in_this_cell,_xyz_in_Å": "H 174: 0.00 0.00 0.00; O 74: -0.33 -0.21 0.90; Zn 65: 0.86 -1.38 -1.65; In 24: -0.44 0.66 -2.40; In 7: -2.30 0.70 0.99; In 33: 0.45 -2.19 1.37; O 77: -2.28 0.62 -1.15; O 100: 2.44 0.39 -0.95; In 30: 0.77 1.03 2.45; O 153: 0.35 2.48 -1.31; O 133: 1.90 -2.20 -0.18; O 95: -0.91 2.18 1.82; O 156: 1.94 -0.83 2.31; O 93: -1.05 -3.12 0.18; Zn 61: -0.83 3.20 0.11; O 94: 1.96 2.35 1.34; In 9: 3.35 -0.82 0.55; In 8: 2.51 2.43 -0.64; O 141: -3.30 -1.29 0.24; Ga 51: -3.15 -1.06 -1.74; O 128: -1.84 -0.97 -3.28; O 75: -0.98 -2.36 2.94; O 79: 0.51 -3.20 -2.30", "about_this_form": ["In r²SCAN this form's highest filled level lies over the conduction edge or within 0.3 eV of it, so in a larger cell the band may take its electrons.", "Its H is bonded as at charge +1, and metals nearby trap the two further electrons. Except in Ga-rich films with no In, such forms nearly always lie over their site's form at +1 in HSE06, even with the Fermi level at the conduction edge."], "atoms": [{"line": "O 1s of atom 74", "is": "a hydroxyl's O", "neighbours_(and_how_many_O_each_metal_has)": "In at 2.18 Å (6 O), In at 2.18 Å (6 O), In at 2.27 Å (6 O); H at 0.980 Å", "from_the_defect_Å": 0.98, "in_the_perfect_film": "In at 2.05 Å (5 O), In at 2.06 Å (6 O), In at 2.14 Å (6 O)", "moved_from_there_Å": 0.15, "initial-state_shift_in_r²SCAN_eV": 1.02, "of_which_the_change_from_the_perfect_film_eV": 1.81, "shift_with_the_hole_eV": {"r²SCAN": 1.51, "LAK": 1.59, "HSE06": 1.49}}, {"line": "In 3d of atom 24", "is": "a metal with a share of the trapped electrons", "neighbours": "O at 2.11, 2.23, 2.27 and 2.32 Å; nearest metal Zn at 2.53 Å", "from_the_defect_Å": 2.53, "in_the_perfect_film": "O at 2.10, 2.17, 2.19, 2.20 and 2.29 Å; nearest metal Zn at 3.03 Å", "moved_from_there_Å": 0.14, "s_electrons_gained_in_r²SCAN": 0.14, "initial-state_shift_in_r²SCAN_eV": 0.16, "of_which_the_change_from_the_perfect_film_eV": -0.47, "shift_with_the_hole_eV": {"r²SCAN": -0.54, "LAK": -0.58, "HSE06": -0.69}}, {"line": "Zn 2p of atom 65", "is": "a metal with a share of the trapped electrons", "neighbours": "O at 1.97, 1.98 and 2.47 Å; nearest metal In at 2.53 Å", "from_the_defect_Å": 2.32, "in_the_perfect_film": "O at 1.90, 1.96, 1.96, 2.28 and 2.48 Å; nearest metal In at 2.70 Å", "moved_from_there_Å": 0.61, "s_electrons_gained_in_r²SCAN": 0.09, "initial-state_shift_in_r²SCAN_eV": 0.88, "of_which_the_change_from_the_perfect_film_eV": 0.37, "shift_with_the_hole_eV": {"r²SCAN": 0.01, "LAK": -0.07, "HSE06": -0.12}}], "other_atoms_within_4_Å": {"columns": "the atom (and its neighbours), its distance from the defect in Å, its initial-state shift in r²SCAN, and the change in that from the perfect film, in eV", "rows": ["In 7 (6 O, was 5 O) 2.60 0.23 0.36", "In 33 (6 O) 2.62 -0.43 0.37", "O 77 (In3Ga) 2.63 -0.01 -0.06", "O 100 (In3Zn) 2.64 0.01 -0.17", "In 30 (6 O) 2.77 -0.01 0.37", "O 153 (In2GaZn) 2.83 -0.06 -0.20", "O 133 (In3Zn) 2.92 0.05 0.00", "O 95 (In2Zn2) 2.98 -0.19 0.25", "O 156 (In4) 3.13 -0.27 0.06", "O 93 (In3) 3.29 -0.30 0.11", "Zn 61 (4 O) 3.31 0.13 0.18", "O 94 (In2GaZn) 3.34 0.09 0.02", "In 9 (6 O, was 5 O) 3.49 0.12 -0.08", "In 8 (5 O) 3.55 -0.08 -0.05", "O 141 (In2Ga2) 3.55 -0.10 -0.06", "Ga 51 (5 O) 3.75 0.18 -0.01", "O 128 (In3Ga) 3.89 0.25 -0.40", "O 75 (In3) 3.89 -0.36 0.08", "O 79 (In3Zn) 3.97 -0.09 0.08"]}, "initial-state_shifts_in_r²SCAN_of_the_cell's_101_O_other_than_a_hydroxyl's": {"mean_change_from_the_perfect_film_of_the_12_within_4_Å_eV": -0.02, "greatest_eV": {"here": 0.69, "at_the_same_sites_in_the_perfect_film": 0.64}, "number_over_+0.8_eV": {"here": 0, "at_the_same_sites_in_the_perfect_film": 0}}, "rough_addition_to_the_shifts_beside_the_defect_if_it_were_alone,_with_no_background_or_free_carriers,_as_a_point_charge_in_the_film's_calculated_static_permittivity_eV": -0.18, "mean_seconds_for_one_hole_on_16_vCPUs,_with_the_last_two_starting_from_r²SCAN's_orbitals": {"the start in PBEsol": 225, "r²SCAN": 378, "LAK": 455, "HSE06": 2498}, "run_times": ["r²SCAN ground state, with core levels and field gradients, in VASP, 2 runs (174 to 175 atoms): 749 to 823 s each on 16 vCPUs (AMD EPYC).", "single points with a core hole in r²SCAN, then LAK, then HSE06, in VASP, 3 runs (175 atoms): 2,807 to 4,112 s each on 16 vCPUs (AMD EPYC).", "LAK ground state, with core levels and field gradients, in VASP (175 atoms): 857 s on 16 vCPUs (AMD EPYC).", "HSE06 ground state, with core levels and field gradients, in VASP (175 atoms): 2,923 s on 16 vCPUs (Intel Xeon)."]}